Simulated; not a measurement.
{"formula": "Ba4PdSeBr2", "space_group": "P2/m", "property": "band gap", "method": {"name": "HSE06, without phonons or spin–orbit coupling", "program": "dft", "known_error": "In our tests HSE06 left no gap in two magnets that are measured to have one of about 1 eV or more."}, "notes": ["The calculation keeps the crystal's symmetry, so it could miss a gap that needs orbitals or charges to order, or atoms to pair."], "caution": "The crystal's structure or ground state is in some doubt; see the notes after the results.", "structure": {"cell": {"a": 8.207, "b": 4.548, "c": 8.255, "beta": 108.4}, "sites": [["Ba", "2m", 0.2515, 0, 0.7701], ["Ba", "2n", 0.2277, 0.5, 0.2184], ["Pd", "1a", 0, 0, 0], ["Se", "1e", 0.5, 0.5, 0], ["Br", "1f", 0, 0.5, 0.5], ["Br", "1g", 0.5, 0, 0.5]], "relaxed_in": "r²SCAN+rVV10", "starting_structure": "a calculated one from the Alexandria database"}, "values": {"band_gap_eV": 0.0}, "ground_state": {"method": "r²SCAN+rVV10", "program": "dft", "energy_above_hull_meV_per_atom": 44, "band_gap_eV": 0.0, "magnetic_order": "ferromagnetic", "kind_of_order_is_decided_in_this_method": false}, "notes_on_the_results": {"notes": ["It isn't counted as a half-metal in HSE06: the minority spin has a gap of 1.31 eV, but the Fermi level lies at or beyond its upper edge.", "The remaining notes are on the crystal's structure and ground state.", "The magnetic order is undecided, since the lowest states are too close to rank with confidence. DFT often gives a metal weak moments that the real one lacks, so this one's may not be real."]}, "run_times": {"this_property": ["HSE06 single point with band energies (8 atoms, 54 k-points, bands at 12 k-points, spin-polarised): 28 s on 16 vCPUs (AMD EPYC).", "PBEsol+U single point (8 atoms, 12 k-points, spin-polarised): 15 s on 4 vCPUs (Intel Xeon).", "HSE06 single point (8 atoms, 54 k-points, spin-polarised): 96 s on 16 vCPUs (Intel Xeon).", "Together these used 34 vCPU-minutes."]}}